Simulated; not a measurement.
{"formula": "Sr2Rh4Sn3As", "space_group": "P-4m2", "property": "orbital make-up of the electronic states", "method": {"name": "r²SCAN, with Löwdin's projections of the states", "program": "our DFT code", "known_error": "In our tests on 61 crystals, our DFT code and VASP agreed within 0.05 eV on a centre and 1 point on a share nine times in ten, but another choice of orbitals often changes a share by 10 to 60% of itself, and typically moves a centre by 0.1 eV, or by 0.3 for an early metal's d and 0.7 for a metal's p."}, "notes": ["Our DFT code projects the states on free atoms' orbitals, made orthogonal by Löwdin's method, and our own script averages over energy, so counts and shares are approximate.", "A shell's centre is the mean energy of the middle 80% of its filled states, over all its element's atoms, and its marks are the means around their 10% and 90% points. Its count includes its share of the bonds, so a formally empty shell has one too.", "Energies are from the Fermi level, and states are counted down to −12 eV, or −17 for Sn 5s, Sn 5p, As 4s and As 4p. A shell may have gaps between its marks, so its centre is a mean and needn't be a level. Weight in a distant band can pull a mark far out, and the centre too.", "Densities of states are of both spins, and are converged to about 5%, except beside narrow peaks and in dips. Those at the Fermi level are averaged over about 0.1 eV, so beside a steep edge they take in its tail.", "The rest of the states lies in shells that aren't named, such as most elements' outer s, or in no orbital, as between the atoms. Most metals' empty p shells aren't projected on, so their neighbours' counts and shares take in part of that weight.", "The empty d shell of Sr is projected on for the shares, and not for the counts.", "The d shell of Sr is wide enough to take in part of the neighbours' states, so its weight at the Fermi level can be too high.", "These states are calculated without spin–orbit coupling, which would split Sn 5p."], "values": {"filled_shells": {"Rh 4d": {"electrons_per_atom": 8.5, "centre_eV": -2.43, "lower_mark_eV": -4.1, "upper_mark_eV": -1.2}, "Sn 5s": {"electrons_per_atom": 1.5, "centre_eV": -7.89, "lower_mark_eV": -8.8, "upper_mark_eV": -3.7}, "Sn 5p": {"electrons_per_atom": 2.8, "centre_eV": -3.04, "lower_mark_eV": -4.8, "upper_mark_eV": -0.6}, "As 4s": {"electrons_per_atom": 1.7, "centre_eV": -11.45, "lower_mark_eV": -12.1, "upper_mark_eV": -6.1}, "As 4p": {"electrons_per_atom": 3.7, "centre_eV": -3.64, "lower_mark_eV": -6.0, "upper_mark_eV": -0.6}}, "states_at_the_fermi_level_per_eV_per_atom": 0.47, "mean_states_per_eV_per_atom_in_ranges_from_the_fermi_level": {"−1.5 to 0 eV": 0.56, "−0.3 to 0 eV": 0.46, "0 to 0.3 eV": 0.49, "0 to 1.5 eV": 0.51}, "shares_at_the_fermi_level_percent": {"Rh 4d": 39, "Sn 5p": 24, "Sr 4d": 17, "As 4p": 11, "Sn 5s": 3, "As 4s": 1, "the rest": 6}, "states_at_the_fermi_level_per_eV_per_atom_of_its_element": {"Sr 4d": 0.39, "Rh 4d": 0.46, "Sn 5s": 0.052, "Sn 5p": 0.37, "As 4s": 0.025, "As 4p": 0.54}}, "structure": {"cell": {"a": 4.535, "c": 10.43}, "sites": [["Sr", "2g", 0, 0.5, 0.254], ["Rh", "1a", 0, 0, 0], ["Rh", "1b", 0.5, 0.5, 0], ["Rh", "2g", 0, 0.5, 0.617], ["Sn", "1c", 0.5, 0.5, 0.5], ["Sn", "2g", 0, 0.5, 0.871], ["As", "1d", 0, 0, 0.5]], "relaxed_in": "r²SCAN", "starting_structure": "a calculated one from the Alexandria database"}, "ground_state": {"method": "r²SCAN", "program": "our DFT code", "energy_above_hull_meV_per_atom": 51, "magnetic_order": "none"}, "notes_on_the_results": {"notes": ["Within 1.5 eV of the Fermi level the density of states, per eV and atom and averaged over about 0.1 eV, is highest (1.12) at the lower end of that range. Within 1.5 eV of the Fermi level it is lowest (0.31) at the upper end of that range."]}, "run_times": {"this_property": ["Our DFT code, r²SCAN single point with density of states, 2 runs (10 atoms, 256 k-points, 1,575-point k-mesh for the density of states): 37 to 39 s each on 16 vCPUs (AMD EPYC).", "Of these, the runs added for the analysis of the shells (methods run: r²SCAN) used 9.9 vCPU-minutes.", "Of these, the runs added for the analysis of the Fermi level (methods run: r²SCAN) used 10 vCPU-minutes.", "A calculation may also rest on runs that weren't added for it."]}}